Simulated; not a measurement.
{"formula": "C10H9BrN4S", "space_group": "P-1", "property": "electric field gradients and quadrupole couplings", "method": {"name": "r²SCAN+rVV10", "program": "dft", "known_error": "In our tests on 74 crystals, 83 quadrupole couplings of various elements lay typically 10% from the measured ones, and within 25% four times in five, though small ones can be far off."}, "notes": ["The gradients are for atoms at rest. Vzz is the tensor's principal value of largest size. A coupling is the size of eQVzz/h, for the isotope's tabulated quadrupole moment Q (Stone, IAEA, INDC(NDS)-0833, 2021). A site's number counts its element's sites in the structure's order.", "Our tests had no ²H, and no ¹⁴N in a molecule. Where water or a CH₃, NH₃ or NH₄ group turns, a measured coupling is an average, and can be far smaller.", "The remaining notes are on the crystal's structure and ground state.", "In a crystal of molecules, the gap in r²SCAN+rVV10 was typically 35 to 45% narrower than by G₀W₀ in our tests."], "caution": "Some of these results are doubtful; see the notes after them.", "structure": {"cell": {"a": 6.876, "b": 7.534, "c": 11.411, "alpha": 81.64, "beta": 86.53, "gamma": 68.89}, "sites": [["C", "2i", 0.0131, 0.1146, 0.1548], ["C", "2i", 0.0583, 0.7909, 0.4185], ["C", "2i", 0.0813, 0.6799, 0.0356], ["C", "2i", 0.1068, 0.2857, 0.5956], ["C", "2i", 0.1294, 0.8025, 0.9441], ["C", "2i", 0.2136, 0.5936, 0.1311], ["C", "2i", 0.2608, 0.9687, 0.3766], ["C", "2i", 0.3124, 0.8417, 0.9511], ["C", "2i", 0.3936, 0.6351, 0.1361], ["C", "2i", 0.4433, 0.76, 0.0472], ["H", "2i", 0.0614, 0.3494, 0.9681], ["H", "2i", 0.0559, 0.3963, 0.6545], ["H", "2i", 0.1528, 0.1508, 0.1533], ["H", "2i", 0.1464, 0.3478, 0.5095], ["H", "2i", 0.1787, 0.4944, 0.2001], ["H", "2i", 0.2448, 0.1718, 0.6349], ["H", "2i", 0.3518, 0.9349, 0.8797], ["H", "2i", 0.4156, 0.8509, 0.5391], ["H", "2i", 0.4164, 0.2081, 0.9467], ["N", "2i", 0.0309, 0.9966, 0.76], ["N", "2i", 0.0988, 0.9266, 0.3348], ["N", "2i", 0.1843, 0.745, 0.5077], ["N", "2i", 0.3067, 0.8536, 0.4802], ["S", "2i", 0.3733, 0.1264, 0.3186], ["Br", "2i", 0.4261, 0.4803, 0.7331]], "relaxed_in": "r²SCAN+rVV10", "starting_structure": "a measured one from the Crystallography Open Database"}, "values": {"sites": {"C1": {"Vzz_1e21_V_per_m2": 3.35, "asymmetry": 0.4}, "C2": {"Vzz_1e21_V_per_m2": -2.57, "asymmetry": 0.12}, "C3": {"Vzz_1e21_V_per_m2": 2.98, "asymmetry": 0.15}, "C4": {"Vzz_1e21_V_per_m2": 1.49, "asymmetry": 0.5}, "C5": {"Vzz_1e21_V_per_m2": 2.41, "asymmetry": 0.4}, "C6": {"Vzz_1e21_V_per_m2": 2.65, "asymmetry": 0.22}, "C7": {"Vzz_1e21_V_per_m2": -1.61, "asymmetry": 0.02}, "C8": {"Vzz_1e21_V_per_m2": 3.25, "asymmetry": 0.11}, "C9": {"Vzz_1e21_V_per_m2": -3.43, "asymmetry": 0.4}, "C10": {"Vzz_1e21_V_per_m2": 2.56, "asymmetry": 0.26}, "H1": {"Vzz_1e21_V_per_m2": 2.86, "asymmetry": 0.06, "isotope": "2H", "quadrupole_coupling_size_MHz": 0.198, "highest_NQR_line_MHz": 0.151}, "H2": {"Vzz_1e21_V_per_m2": 2.8, "asymmetry": 0.04, "isotope": "2H", "quadrupole_coupling_size_MHz": 0.193, "highest_NQR_line_MHz": 0.147}, "H3": {"Vzz_1e21_V_per_m2": 2.64, "asymmetry": 0.08, "isotope": "2H", "quadrupole_coupling_size_MHz": 0.182, "highest_NQR_line_MHz": 0.14}, "H4": {"Vzz_1e21_V_per_m2": 2.81, "asymmetry": 0.03, "isotope": "2H", "quadrupole_coupling_size_MHz": 0.194, "highest_NQR_line_MHz": 0.148}, "H5": {"Vzz_1e21_V_per_m2": 2.82, "asymmetry": 0.07, "isotope": "2H", "quadrupole_coupling_size_MHz": 0.195, "highest_NQR_line_MHz": 0.149}, "H6": {"Vzz_1e21_V_per_m2": 2.69, "asymmetry": 0.04, "isotope": "2H", "quadrupole_coupling_size_MHz": 0.186, "highest_NQR_line_MHz": 0.142}, "H7": {"Vzz_1e21_V_per_m2": 2.8, "asymmetry": 0.05, "isotope": "2H", "quadrupole_coupling_size_MHz": 0.194, "highest_NQR_line_MHz": 0.147}, "H8": {"Vzz_1e21_V_per_m2": 2.86, "asymmetry": 0.2, "isotope": "2H", "quadrupole_coupling_size_MHz": 0.198, "highest_NQR_line_MHz": 0.158}, "H9": {"Vzz_1e21_V_per_m2": 2.9, "asymmetry": 0.06, "isotope": "2H", "quadrupole_coupling_size_MHz": 0.201, "highest_NQR_line_MHz": 0.154}, "N1": {"Vzz_1e21_V_per_m2": -10.8, "asymmetry": 0.66, "isotope": "14N", "quadrupole_coupling_size_MHz": 5.33, "highest_NQR_line_MHz": 4.87}, "N2": {"Vzz_1e21_V_per_m2": -7.2, "asymmetry": 0.53, "isotope": "14N", "quadrupole_coupling_size_MHz": 3.56, "highest_NQR_line_MHz": 3.14}, "N3": {"Vzz_1e21_V_per_m2": -8.47, "asymmetry": 0.9, "isotope": "14N", "quadrupole_coupling_size_MHz": 4.19, "highest_NQR_line_MHz": 4.08}, "N4": {"Vzz_1e21_V_per_m2": -7.11, "asymmetry": 0.78, "isotope": "14N", "quadrupole_coupling_size_MHz": 3.51, "highest_NQR_line_MHz": 3.32}, "S": {"Vzz_1e21_V_per_m2": 22.3, "asymmetry": 0.5, "isotope": "33S", "quadrupole_coupling_size_MHz": 37.5, "highest_NQR_line_MHz": 19.5}, "Br": {"Vzz_1e21_V_per_m2": 74.6, "asymmetry": 0.09, "Vzz_axis": "towards a neighbouring C", "isotope": "79Br", "quadrupole_coupling_size_MHz": 557, "highest_NQR_line_MHz": 279}}}, "ground_state": {"method": "r²SCAN+rVV10", "program": "dft", "energy_above_hull_meV_per_atom": 307, "magnetic_order": "none"}, "notes_on_the_results": {"notes": ["By Löwdin's projections, Br's p orbital along the axis of Vzz holds 1.18 electrons, and the two across it 1.94 each on average. These counts move charge from anions to cations, so they compare only between sites with like neighbours, and to about 0.03 electron. In our tests such counts followed large changes of a gradient, but not always those of about 10%.", "Where the asymmetry is near 1, Vzz's sign and axis say little."]}, "run_times": {"this_property": ["r²SCAN+rVV10 single point with electric field gradients (50 atoms, 80 k-points): 20 s on 16 vCPUs (AMD EPYC).", "r²SCAN+rVV10 single point (50 atoms, 80 k-points): 30 s on 16 vCPUs (AMD EPYC).", "Together these used 13 vCPU-minutes."]}}